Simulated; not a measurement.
{"formula": "FeSbAs", "space_group": "P2_1/c", "property": "Bader charges", "method": {"name": "r²SCAN, with Bader's analysis of the density", "program": "our DFT code", "known_error": "In our tests on over 100 crystals, our DFT code's and VASP's mean charges of an element differed by 0.01 e in the median, and by about 0.3 e at most, in perchlorates, where our DFT code's match a calculation with all the electrons."}, "notes": ["Sites are numbered by element in the order of the structure's list, and are given only where an element's atoms differ by 0.05 e or more.", "A range is over the atoms of one site, which the magnetic order or its distortion makes unlike.", "A Bader charge is not an oxidation state: in a salt it's usually smaller, and in an alloy it also counts how the atoms share the space.", "Our own script averages the atoms' charges, and gives any maximum of the density on a bond between two like atoms of a non-metal or metalloid to those atoms.", "Electrons between the atoms, as in an electride, count as an atom's unless the density has a maximum there.", "The values leave out spin–orbit coupling.", "The remaining notes are on the crystal's structure and ground state.", "r²SCAN puts the magnetic metals Cr, Fe and Co too low in energy beside many of their compounds, so one that has been made can seem unstable, most of all where that element is among its competing phases.", "r²SCAN can give a metal moments that are too large, or that the real one lacks, and can choose the wrong order."], "caution": "The crystal's structure or ground state is in some doubt; see the notes after the results.", "structure": {"cell": {"a": 6.51, "b": 6.256, "c": 6.327, "beta": 120.96}, "sites": [["Fe", "4e", 0.2254, 0.011, 0.496], ["Sb", "4e", 0.3415, 0.6339, 0.689], ["As", "4e", 0.1507, 0.1412, 0.8059]], "relaxed_in": "r²SCAN", "starting_structure": "a calculated one from the Alexandria database"}, "values": {"mean_charges_e": {"Fe": 0.25, "Sb": 0.16, "As": -0.41}, "charges_of_unlike_sites_e": {"Fe": {"from": 0.19, "to": 0.31}}, "mean_basin_volumes_Å3": {"Fe": 12.1, "Sb": 23.0, "As": 20.2}}, "ground_state": {"method": "r²SCAN", "program": "our DFT code", "energy_above_hull_meV_per_atom": 47, "magnetic_order": "antiferromagnetic"}, "notes_on_the_results": {"notes": ["The remaining notes are on the crystal's structure and ground state.", "In its magnetic order, a distortion strains the crystal by up to 0.2% and shifts atoms by up to 0.04 Å, which is averaged out in the structure that is given."]}, "run_times": {"this_property": ["Our DFT code, r²SCAN single point with Bader charges (24 atoms, 240 k-points, spin-polarised): 4.1 min on 16 vCPUs (AMD EPYC)."]}}